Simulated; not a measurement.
{"formula": "Y5GeSe5", "space_group": "C2/m", "property": "electric field gradients and quadrupole couplings", "method": {"name": "r²SCAN+rVV10", "program": "dft", "known_error": "In our tests on 74 crystals, 83 quadrupole couplings of various elements lay typically 10% from the measured ones, and within 25% four times in five, though small ones can be far off."}, "notes": ["The gradients are for atoms at rest. Vzz is the tensor's principal value of largest size. A coupling is the size of eQVzz/h, for the isotope's tabulated quadrupole moment Q (Stone, IAEA, INDC(NDS)-0833, 2021). A site's number counts its element's sites in the structure's order."], "caution": "Some of these results are doubtful; see the notes after them.", "values": {"sites": {"Y1": {"Vzz_1e21_V_per_m2": -7.67, "asymmetry": 0.05}, "Y2": {"Vzz_1e21_V_per_m2": -3.56, "asymmetry": 0.19}, "Y3": {"Vzz_1e21_V_per_m2": -4.14, "asymmetry": 0.82}, "Ge": {"Vzz_1e21_V_per_m2": 2.16, "asymmetry": 0.36, "Vzz_axis": "along b (towards a neighbouring Y)", "isotope": "73Ge", "quadrupole_coupling_size_MHz": 10.3, "highest_NQR_line_MHz": 1.69}, "Se1": {"Vzz_1e21_V_per_m2": -5.48, "asymmetry": 0.45}, "Se2": {"Vzz_1e21_V_per_m2": -2.19, "asymmetry": 0.62}, "Se3": {"Vzz_1e21_V_per_m2": -2.77, "asymmetry": 0.14}}}, "structure": {"cell": {"a": 12.917, "b": 5.745, "c": 8.133, "beta": 108.43}, "sites": [["Y", "2a", 0, 0, 0], ["Y", "4i", 0.3376, 0, 0.6692], ["Y", "4i", 0.3407, 0, 0.1708], ["Ge", "2b", 0, 0.5, 0], ["Se", "2d", 0, 0.5, 0.5], ["Se", "4i", 0.1701, 0, 0.3344], ["Se", "4i", 0.1696, 0, 0.8358]], "relaxed_in": "r²SCAN+rVV10", "starting_structure": "a calculated one from the Alexandria database"}, "ground_state": {"method": "r²SCAN+rVV10", "program": "dft", "energy_above_hull_meV_per_atom": 0, "magnetic_order": "none"}, "notes_on_the_results": {"notes": ["By Löwdin's projections, Ge's p orbital along the axis of Vzz holds 1.14 electrons, and the two across it 1.17 each on average. These counts move charge from anions to cations, so they compare only between sites with like neighbours, and to about 0.03 electron. In our tests an imbalance of under 0.2 electron followed the gradient poorly.", "At Y1, Y2, Y3, Se1, Se2 and Se3, a coarser mesh of k-points may change the gradient by up to a quarter, or by 0.04 × 10²¹ V/m² where it is small.", "Where the asymmetry is near 1, Vzz's sign and axis say little."]}, "run_times": {"this_property": ["r²SCAN+rVV10 single point with electric field gradients, 2 runs (11 atoms): 16 s (288 k-points) and 22 s (672 k-points) on 16 vCPUs (AMD EPYC).", "r²SCAN+rVV10 single point (11 atoms, 288 k-points): 20 s on 16 vCPUs (AMD EPYC).", "Together these used 15 vCPU-minutes."]}}